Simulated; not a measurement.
{"formula": "CoPd3As2", "space_group": "Ibam", "property": "plasma frequency and Fermi velocity", "method": {"name": "r²SCAN", "program": "The DFT code and BoltzTraP2 26.3.1", "known_error": "In our tests on 28 metals, its plasma frequencies missed the measured ones by 13% in the median and were mostly too high, most of all in the magnets Fe and FeSn, at 1.7 and 2.6 times the measured."}, "notes": ["BoltzTraP2 interpolated the bands from 1794 irreducible k-points. The sums over the Fermi surface are at 300 K, without spin–orbit coupling. The plasma frequency is Drude's, unscreened. All electrons are taken to have one mean free path λ, which isn't calculated. Correlations that make electrons heavier are left out.", "These are the figures of the magnetic order that is given, and can change much with that order.", "The remaining notes are on the crystal's structure and ground state.", "r²SCAN puts the magnetic metals Cr, Fe and Co too low in energy beside many of their compounds, so one that has been made can seem unstable, most of all where that element is among its competing phases."], "caution": "The crystal's structure or ground state is in some doubt; see the notes after the results.", "values": {"plasma_frequency_eV": 3.36, "rms_fermi_velocity_1e5_m_per_s": 4.2, "resistivity_times_mean_free_path_1e-16_ohm_m2": 19.6, "lowest_plasma_frequency_eV": 1.9, "highest_plasma_frequency_eV": 4.09, "resistivity_times_mean_free_path_along_best_axis_1e-16_ohm_m2": 14.5, "resistivity_times_mean_free_path_along_worst_axis_1e-16_ohm_m2": 47.6}, "structure": {"cell": {"a": 5.595, "b": 12.042, "c": 5.361}, "sites": [["Co", "4a", 0, 0, 0.25], ["Pd", "4b", 0.5, 0, 0.25], ["Pd", "8j", 0.2313, 0.1807, 0], ["As", "8j", 0.2156, 0.8799, 0]], "relaxed_in": "r²SCAN", "starting_structure": "a calculated one from the Alexandria database"}, "ground_state": {"method": "r²SCAN", "program": "dft", "energy_above_hull_meV_per_atom": 39, "magnetic_order": "antiferromagnetic", "kind_of_order_is_decided_in_this_method": false}, "notes_on_the_results": {"notes": ["The plasma frequency is 4.09 eV along a, 3.67 along c and 1.90 along b, with a root mean square of 3.36. On their own k-mesh, these sums have 0.37 states per eV and atom at the Fermi level.", "The resistivity times λ is 14.5 × 10⁻¹⁶ Ω m² along a, 15.8 along c and 47.6 along b, with a harmonic mean of 19.6.", "The remaining notes are on the crystal's structure and ground state.", "The magnetic order is undecided, since the lowest states are too close to rank with confidence. DFT often gives a metal weak moments that the real one lacks, so this one's may not be real."]}, "run_times": {"this_property": ["r²SCAN single point with band energies, 21 runs (24 atoms, 240 k-points, spin-polarised): from 73 s (bands at 48 k-points) to 7.2 min (bands at 256 k-points) on 16 vCPUs, summing to 74 min.", "BoltzTraP2, band interpolation and Boltzmann transport, 5 runs (24 atoms): from 4 s (22 bands, 48 irreducible k-points) to 29 s (24 bands, 1,794 irreducible k-points) on 4 vCPUs (AMD EPYC), summing to 53 s.", "Together these used 20 vCPU-hours."]}}